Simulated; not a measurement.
{"formula": "Cu3VTe2Se2", "space_group": "Cmm2", "property": "large polarons", "method": {"name": "r²SCAN, by Fröhlich's model and Feynman's solution of it, from the band masses, the Born charges and the vibrations at Γ", "program": "dft", "known_error": "In our tests on six simple semiconductors and halides, the electrons' coupling lay within 20% of the value that follows from measurements in five (listed by Devreese, arXiv:cond-mat/0004497) and was half of it in CuCl (whose measured phonon we took from memory), and holes, edges of d or f bands and compounds of Pb, Bi or Po weren't tested."}, "notes": ["Spin–orbit coupling is left out. Where an edge is made of the levels of Te or Se, other than s levels, it can change that carrier's mass severalfold, and the other values change with the mass.", "Masses are in electron masses, at the polar phonons' energy from each band edge, and α is the Fröhlich coupling. The model leaves out short-range forces, which can trap a carrier whatever its α.", "Here k is in the reciprocal vectors of the cell that is given.", "The remaining notes are on the crystal's structure and ground state.", "r²SCAN puts Cu's and Ag's filled d levels too high, so such a compound's gap is typically 0.6 to 1.1 eV too narrow, and can close."], "caution": "Some of these results are doubtful; see the notes after them.", "values": {"electron_frohlich_coupling": null, "electron_polaron_binding_meV": null, "electron_polaron_mass_m_e": null, "hole_frohlich_coupling": 0.126, "hole_polaron_binding_meV": 2.3, "hole_polaron_mass_m_e": 0.46, "mean_longitudinal_polar_phonon_meV": 18}, "structure": {"cell": {"a": 8.005, "b": 8.27, "c": 5.734}, "sites": [["Cu", "2a", 0, 0, 0], ["Cu", "4c", 0.25, 0.25, 0.4843], ["V", "2a", 0, 0, 0.4897], ["Te", "4d", 0.2613, 0, 0.7469], ["Se", "4e", 0, 0.2317, 0.2541]], "relaxed_in": "r²SCAN", "starting_structure": "a calculated one from the Materials Project"}, "ground_state": {"method": "r²SCAN", "program": "dft", "energy_above_hull_meV_per_atom": 2, "magnetic_order": "none"}, "notes_on_the_results": {"notes": ["ε∞ is 9.00 and ε₀ is 9.56, and 1/ε∞ − 1/ε₀, as a mean over directions, is 0.00649. The longitudinal polar modes that screen most lie between 14 and 41 meV.", "Electrons, at the zone-boundary point k = (0, 0, 0.5): the conductivity mass is 1.5, and α uses ⟨√m⟩² = 1.6. Summed over the polar modes, α is 0.23, and with a mean phonon of 18 meV the length √(ħ/2mω) is 11.5 Å. The polaron is bound by 4.2 meV, and its mass is 1.6. By direction and band, the masses run from about 0.99 to 3.0 or more, so one mass stands for them only roughly. None of these numbers for the electrons counts as a value, since in r²SCAN another valley at the zone-boundary point k = (0.5, 0.5, 0), or a flat stretch of the band, lies within 0.05 eV of their edge, and the model leaves that out.", "Holes, at the zone-boundary point k = (0, 1, 0.5): the conductivity mass is 0.45, and α uses ⟨√m⟩² = 0.47. Summed over the polar modes, α is 0.13, and with a mean phonon of 18 meV the length √(ħ/2mω) is 21.2 Å. The polaron is bound by 2.3 meV, and its mass is 0.46.", "With so narrow a calculated gap, ε∞ and a light band's mass can be far off, and the polarons' values with them."]}, "run_times": {"this_property": ["r²SCAN DFPT Γ-point phonons, permittivity and Born charges with their ground state (8 atoms, 128 k-points, further k-points of its own for the field's response): 68 s on 16 vCPUs (AMD EPYC).", "r²SCAN single point with band energies, 6 runs (8 atoms, 128 k-points): from 16 s (bands at 15 k-points) to 33 s (bands at 56 k-points) on 4 vCPUs (Intel Xeon), summing to 2.4 min.", "Together these used 28 vCPU-minutes."]}}